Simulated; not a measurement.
{"formula": "AlGeF5", "space_group": "Immm", "property": "refractive index and optical absorption", "method": {"name": "r²SCAN by independent particles, moved to HSE06's gap, without excitons, local fields, phonons or spin–orbit coupling", "program": "dft", "known_error": "In our tests on 54 crystals with direct gaps over 1.2 eV, it missed the refractive index measured below the gap by 3% on average, while Abbe numbers were about a quarter too high, and absorption near the edge was often only half the measured."}, "notes": ["The onsets rest on HSE06's gap, which is too narrow in such halides, and leave out excitons, which lower a real edge and so take back part of that error. In our tests on five, that gap lay from 1.5 eV under the measured edge of absorption to 0.3 above it.", "Coordinates of k are in the reciprocal axes of the conventional cell.", "The remaining notes are on the crystal's structure and ground state.", "The gap of a halide in r²SCAN is typically 25 to 35% too narrow, by our tests."], "structure": {"cell": {"a": 3.664, "b": 6.493, "c": 7.826}, "sites": [["Al", "2a", 0, 0, 0], ["Ge", "2c", 0.5, 0.5, 0], ["F", "2b", 0, 0.5, 0.5], ["F", "4g", 0, 0.2807, 0], ["F", "4i", 0, 0, 0.2274]], "relaxed_in": "r²SCAN", "starting_structure": "a calculated one from the Alexandria database"}, "values": {"refractive_index_at_long_wavelengths": 1.57, "electronic_permittivity": 2.46, "refractive_index_at_589_nm": 1.59, "refractive_index_at_589_nm_by_polarisation": {"along a": 1.61, "along b": 1.58, "along c": 1.57}, "birefringence_at_long_wavelengths": 0.028, "birefringence_at_589_nm": 0.033, "abbe_number": 40, "onset_of_direct_absorption_at_1_per_μm_eV": 6.01, "onset_above_band_gap_eV": 0.81, "onset_of_direct_absorption_at_10_per_μm_eV": 6.13, "direct_absorption_at_589_nm_per_μm": 0, "efficiency_of_an_ideal_solar_cell_0.5_μm_thick_by_direct_absorption_percent": 0.0}, "ground_state": {"method": "r²SCAN", "program": "dft", "energy_above_hull_meV_per_atom": 133, "magnetic_order": "none"}, "notes_on_the_results": {"notes": ["Every transition is moved up by 1.07 eV, which makes the least direct gap 6.01 eV, as in HSE06. The band gap in HSE06 is 5.20 eV, and without phonons nothing is absorbed between the two.", "The transition across r²SCAN's least direct gap, at the zone-boundary point k = (0, 0.5, 0.5), is allowed: its Kane energy 2|p|²/m is 1.65 eV, as a mean over polarisations (0.00 along a, 4.5 along b and 0.41 along c).", "Some polarisation reaches 1 per μm at 6.01 eV, and at 6.60 eV all of them do, a spread of 0.59 eV. By axis, it is first reached at 6.60 eV along a, 6.01 eV along b and 6.04 eV along c.", "Up to 13 eV, the mean ε₂, smoothed by 0.1 eV, has peaks of 3.6 at 6.8 eV, 3.9 at 8.4 eV, 1.6 at 11.3 eV and 1.7 at 12.1 eV."]}, "run_times": {"this_property": ["HSE06 single point with band energies (7 atoms, 75 k-points, bands at 4 k-points): 10 s on 16 vCPUs (AMD EPYC).", "r²SCAN single point with independent-particle optics (7 atoms, 192 k-points, 96-point k-mesh for the optics, 48 bands, k·p interpolation between the k-points): 26 s on 4 vCPUs (AMD EPYC).", "r²SCAN single point with independent-particle optics (7 atoms, 192 k-points, 1 k-point for the optics, 14 empty bands): 6 s on 4 vCPUs (AMD EPYC).", "Together these used 4.8 vCPU-minutes."]}}